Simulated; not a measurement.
{"material": "amorphous Ta₂O₅ on InSb", "family": "amorphous insulators on silicon, germanium and other cubic channels", "design": {"channel": "InSb", "host": "Ta", "guest": null, "share": 0.1, "nitrogen": 0}, "what": "one periodic stack of amorphous Ta₂O₅ and InSb(001), with two interfaces", "formula": "In48Ta48O132Sb40", "method": "A stack is periodic, with two abrupt interfaces on InSb(001), and has no native oxide, interlayer, hydrogen or fixed charge. Both of the channel's faces end in In. The insulator has just enough extra anions to take the electrons of the faces' cut bonds. The insulator was melted and quenched between the faces by the learned potential PET-MAD, with every mass set to 25 u, under restraints that keep the channel whole, its back bonds free of anions, the anions apart and the film unpolarised. Then r²SCAN relaxed it for up to about eight steps at one k-point, with the channel's inner planes held, and lined up the two sides by the potentials at their atoms. The insulator's edges are medians over 6 cells of the glass alone, which PET-MAD quenched and r²SCAN relaxed. They are from PBE0 with 1/ε∞ of exact exchange, in one snapshot of PET-MAD's zero-point and 300 K vibrations. The channel's edges are HSE06's at r²SCAN's lattice, with the valence edge raised as spin–orbit coupling raises r²SCAN's. The code is our DFT code, but for the channel's lattice and spin–orbit shift and the glass's ε∞, which are VASP's.", "check_against_measurements": {"summary": "This method failed its check, against internal photoemission from one group on 12 channels and photoemission from seven groups on silicon. Between channels, a change in the insulator's conduction edge over the channel's valence edge was 0.68 eV off (root mean square), where 0.5 was allowed and predicting no change gives 0.70. A change of insulator was 0.69 eV off for electrons, against 0.64, and 0.87 for holes, against 0.92. Without silica, both were about twice as far off as predicting no change. Against internal photoemission, the conduction edges of insulators other than silica lay 0.5 eV too low on silicon, on average, and 0.5 eV too high on germanium. Barriers for holes were 0.7 eV too high on average, and Al₂O₃'s and HfO₂'s on silicon 0.9 to 2.3 eV too high. Nine of the alloy channels weren't compared, SiGe among them. The channel's gap, which the barrier for electrons subtracts, is unchecked, as are the density, the permittivity and the bonds.", "properties": {}}, "caveats": ["The potential feels no long-range field, and it sets where the ions near the interface end up, and so the interface's dipole. Melting eight pairs again in r²SCAN moved their mean barriers by up to 0.7 eV, and the standard errors leave that out.", "A stack has a gap if r²SCAN gives it over 0.3 eV at its one k-point. The others are averaged in, and the mean is unsound if they are the majority.", "By our own rule, a cell is partly crystallised if its cations' strongest Bragg peak is over half a perfect crystal's. Glassy ones have 0.15 to 0.4 of it, and some lie between.", "The hybrid's gaps of these glasses can miss those of real films by about 2 eV either way. Silica's is 9.9 eV against a measured 8.9 (Afanas'ev and Stesmans, 2000)."], "caution": "Some of these results are doubtful; see the notes after them.", "this_stack": {"electron_barrier_ev": 2.055, "hole_barrier_ev": 3.608, "r2scan_gap_at_one_k_point_ev": 1.102}, "mean_of_all_stacks": {"electron_barrier_ev": 2.352, "hole_barrier_ev": 3.311, "percent_with_a_gap": 100.0}, "partly_crystallised": false, "strongest_bragg_peak_of_the_cations": 0.159, "mean_atom_of_the_channel_faces": {"bonds_to_insulator_anions": 2.25, "bonds_to_insulator_cations": 0.125, "bonds_along_the_face": 0.0, "share_with_under_four_bonds": 0.0}, "largest_force_left_ev_angstrom": 0.294, "quench_ps": 14.4, "structure_from_learned_potential": {"lattice_angstrom": [[13.113, 0.0, 0.0], [0.0, 13.113, 0.0], [0.0, 0.0, 34.183]], "sites_fractional": [["In", 0.988, 0.9537, 0.4839], ["In", 0.2693, 0.2584, 0.4873], ["In", 0.0013, 0.4995, 0.4845], ["In", 0.2205, 0.7172, 0.4598], ["In", 0.4701, 0.9809, 0.4717], ["In", 0.7388, 0.2278, 0.4656], ["In", 0.548, 0.5072, 0.482], ["In", 0.7821, 0.7655, 0.4858], ["Sb", 0.1228, 0.3658, 0.4381], ["Sb", 0.3686, 0.1324, 0.4297], ["Sb", 0.1161, 0.876, 0.4241], ["Sb", 0.3906, 0.6087, 0.4342], ["Sb", 0.6377, 0.3827, 0.4241], ["Sb", 0.8828, 0.103, 0.4292], ["Sb", 0.625, 0.8634, 0.4366], ["Sb", 0.8798, 0.6269, 0.4332], ["In", 0.9965, 0.2459, 0.3854], ["In", 0.2519, 0.0038, 0.3823], ["In", 0.993, 0.7453, 0.3811], ["In", 0.2469, 0.4915, 0.3867], ["In", 0.501, 0.2531, 0.3834], ["In", 0.7432, 0.993, 0.3843], ["In", 0.5001, 0.7477, 0.385], ["In", 0.7607, 0.5115, 0.3814], ["Sb", 0.125, 0.125, 0.3357], ["Sb", 0.375, 0.375, 0.3357], ["Sb", 0.125, 0.625, 0.3357], ["Sb", 0.375, 0.875, 0.3357], ["Sb", 0.625, 0.125, 0.3357], ["Sb", 0.875, 0.375, 0.3357], ["Sb", 0.625, 0.625, 0.3357], ["Sb", 0.875, 0.875, 0.3357], ["In", 0.0, 0.0, 0.2877], ["In", 0.25, 0.25, 0.2877], ["In", 0.0, 0.5, 0.2877], ["In", 0.25, 0.75, 0.2877], ["In", 0.5, 0.0, 0.2877], ["In", 0.75, 0.25, 0.2877], ["In", 0.5, 0.5, 0.2877], ["In", 0.75, 0.75, 0.2877], ["Sb", 0.125, 0.375, 0.2398], ["Sb", 0.375, 0.125, 0.2398], ["Sb", 0.125, 0.875, 0.2398], ["Sb", 0.375, 0.625, 0.2398], ["Sb", 0.625, 0.375, 0.2398], ["Sb", 0.875, 0.125, 0.2398], ["Sb", 0.625, 0.875, 0.2398], ["Sb", 0.875, 0.625, 0.2398], ["In", 0.0, 0.25, 0.1918], ["In", 0.25, 0.0, 0.1918], ["In", 0.0, 0.75, 0.1918], ["In", 0.25, 0.5, 0.1918], ["In", 0.5, 0.25, 0.1918], ["In", 0.75, 0.0, 0.1918], ["In", 0.5, 0.75, 0.1918], ["In", 0.75, 0.5, 0.1918], ["Sb", 0.125, 0.125, 0.1439], ["Sb", 0.375, 0.375, 0.1439], ["Sb", 0.125, 0.625, 0.1439], ["Sb", 0.375, 0.875, 0.1439], ["Sb", 0.625, 0.125, 0.1439], ["Sb", 0.875, 0.375, 0.1439], ["Sb", 0.625, 0.625, 0.1439], ["Sb", 0.875, 0.875, 0.1439], ["In", 0.9976, 0.0045, 0.0986], ["In", 0.2451, 0.2512, 0.0931], ["In", 0.9996, 0.5021, 0.0974], ["In", 0.2537, 0.7443, 0.0954], ["In", 0.4945, 0.0049, 0.0938], ["In", 0.7581, 0.2378, 0.0949], ["In", 0.4904, 0.5095, 0.0978], ["In", 0.7515, 0.7474, 0.0976], ["Sb", 0.1178, 0.3837, 0.0474], ["Sb", 0.3647, 0.1234, 0.0416], ["Sb", 0.1237, 0.8789, 0.0535], ["Sb", 0.3901, 0.6397, 0.0463], ["Sb", 0.6067, 0.366, 0.0577], ["Sb", 0.9069, 0.1405, 0.0481], ["Sb", 0.6493, 0.8912, 0.051], ["Sb", 0.8628, 0.6128, 0.0504], ["In", 0.9789, 0.3225, 0.9849], ["In", 0.2094, 0.0153, 0.9981], ["In", 0.9724, 0.7686, 0.0148], ["In", 0.2783, 0.4897, 0.0058], ["In", 0.4767, 0.2769, 0.0], ["In", 0.81, 0.9827, 0.0061], ["In", 0.5611, 0.752, 0.0026], ["In", 0.7333, 0.4708, 0.0079], ["O", 0.7062, 0.6012, 0.7858], ["O", 0.7202, 0.7607, 0.8422], ["Ta", 0.7428, 0.2219, 0.9555], ["O", 0.7897, 0.2295, 0.7406], ["Ta", 0.0085, 0.51, 0.6029], ["O", 0.9108, 0.4066, 0.6085], ["O", 0.4777, 0.2419, 0.8895], ["O", 0.2507, 0.5804, 0.6566], ["O", 0.7207, 0.472, 0.5875], ["O", 0.998, 0.8587, 0.608], ["O", 0.3548, 0.8219, 0.8185], ["O", 0.8849, 0.8652, 0.9754], ["O", 0.1231, 0.6095, 0.4914], ["Ta", 0.7919, 0.9688, 0.8715], ["O", 0.0654, 0.389, 0.816], ["Ta", 0.3642, 0.2484, 0.6946], ["Ta", 0.1792, 0.4658, 0.6719], ["O", 0.9613, 0.0912, 0.7349], ["Ta", 0.0031, 0.0932, 0.9292], ["O", 0.3637, 0.0501, 0.8626], ["Ta", 0.9035, 0.7536, 0.5914], ["O", 0.1645, 0.0769, 0.7495], ["O", 0.6409, 0.3111, 0.6377], ["Ta", 0.871, 0.3291, 0.7193], ["O", 0.0703, 0.1571, 0.8895], ["Ta", 0.7684, 0.5642, 0.5466], ["Ta", 0.7302, 0.7542, 0.898], ["O", 0.8738, 0.8643, 0.7181], ["O", 0.6419, 0.3839, 0.859], ["O", 0.5544, 0.629, 0.8235], ["Ta", 0.5071, 0.2872, 0.5196], ["Ta", 0.9758, 0.8105, 0.9246], ["O", 0.4343, 0.8783, 0.8929], ["O", 0.9953, 0.2715, 0.7112], ["O", 0.2933, 0.2258, 0.9121], ["O", 0.8544, 0.6977, 0.922], ["O", 0.4986, 0.7429, 0.7693], ["O", 0.1562, 0.3012, 0.7545], ["Ta", 0.2404, 0.3521, 0.9326], ["Ta", 0.721, 0.9595, 0.6207], ["O", 0.4355, 0.8205, 0.9765], ["O", 0.2434, 0.9528, 0.6614], ["Ta", 0.627, 0.4922, 0.8181], ["O", 0.2628, 0.9356, 0.9494], ["O", 0.1261, 0.9686, 0.5247], ["Ta", 0.7955, 0.3227, 0.8596], ["Ta", 0.8614, 0.1488, 0.5601], ["Ta", 0.0932, 0.0987, 0.5544], ["O", 0.7788, 0.4489, 0.8175], ["O", 0.3792, 0.751, 0.6307], ["O", 0.1552, 0.7735, 0.6572], ["O", 0.679, 0.6162, 0.8886], ["O", 0.7952, 0.8457, 0.5996], ["O", 0.099, 0.7652, 0.8121], ["O", 0.5493, 0.2125, 0.5711], ["O", 0.3973, 0.3329, 0.7391], ["O", 0.1211, 0.0349, 0.6036], ["Ta", 0.0816, 0.273, 0.8519], ["O", 0.4078, 0.3475, 0.4866], ["Ta", 0.1217, 0.6578, 0.5456], ["O", 0.0859, 0.6427, 0.6048], ["Ta", 0.7467, 0.1239, 0.7796], ["O", 0.9026, 0.7271, 0.651], ["O", 0.2863, 0.7132, 0.9229], ["Ta", 0.4833, 0.806, 0.5954], ["O", 0.1206, 0.5792, 0.7951], ["O", 0.7413, 0.0863, 0.9686], ["Ta", 0.1547, 0.4412, 0.7787], ["O", 0.58, 0.4135, 0.7779], ["Ta", 0.2433, 0.703, 0.623], ["Ta", 0.1544, 0.7485, 0.7637], ["O", 0.8, 0.7078, 0.5456], ["O", 0.6351, 0.7403, 0.9409], ["O", 0.9338, 0.293, 0.8627], ["O", 0.3929, 0.8577, 0.5584], ["O", 0.1997, 0.7701, 0.5183], ["O", 0.5796, 0.596, 0.9908], ["O", 0.4111, 0.2708, 0.8193], ["Ta", 0.6228, 0.7473, 0.8004], ["Ta", 0.4231, 0.3913, 0.7877], ["Ta", 0.495, 0.0437, 0.7479], ["O", 0.35, 0.3572, 0.9771], ["O", 0.2447, 0.5065, 0.9435], ["O", 0.2709, 0.3603, 0.6778], ["Ta", 0.9565, 0.6561, 0.692], ["O", 0.2075, 0.8364, 0.5905], ["Ta", 0.0642, 0.6375, 0.8477], ["Ta", 0.432, 0.9218, 0.8383], ["O", 0.1481, 0.3606, 0.8877], ["Ta", 0.3461, 0.1893, 0.8618], ["O", 0.6107, 0.123, 0.7746], ["O", 0.7732, 0.0181, 0.8194], ["O", 0.7779, 0.0408, 0.5781], ["O", 0.6079, 0.25, 0.9664], ["O", 0.7976, 0.2418, 0.5978], ["O", 0.8175, 0.4341, 0.8955], ["O", 0.9289, 0.622, 0.8116], ["O", 0.2173, 0.2145, 0.8391], ["O", 0.8645, 0.4952, 0.5191], ["O", 0.8592, 0.6124, 0.7284], ["Ta", 0.9242, 0.9895, 0.6991], ["O", 0.1631, 0.1965, 0.527], ["O", 0.6847, 0.9065, 0.8978], ["Ta", 0.4117, 0.0934, 0.5638], ["O", 0.0458, 0.7517, 0.8824], ["O", 0.8098, 0.2224, 0.5195], ["Ta", 0.3999, 0.6624, 0.7959], ["O", 0.053, 0.959, 0.68], ["O", 0.7688, 0.2273, 0.8175], ["O", 0.5616, 0.8683, 0.8244], ["O", 0.9529, 0.4725, 0.9602], ["O", 0.1401, 0.4868, 0.7245], ["O", 0.8611, 0.8876, 0.5021], ["O", 0.9932, 0.185, 0.5808], ["O", 0.2749, 0.14, 0.6938], ["Ta", 0.0726, 0.1836, 0.7533], ["O", 0.5453, 0.7018, 0.575], ["O", 0.5682, 0.4384, 0.9299], ["O", 0.7436, 0.2381, 0.9001], ["O", 0.9176, 0.1997, 0.951], ["O", 0.4467, 0.2621, 0.651], ["O", 0.5897, 0.9048, 0.6053], ["O", 0.9751, 0.5637, 0.882], ["Ta", 0.7226, 0.8907, 0.7215], ["O", 0.4846, 0.4568, 0.8386], ["O", 0.5881, 0.2087, 0.4876], ["O", 0.2827, 0.4263, 0.8003], ["O", 0.4588, 0.6072, 0.9188], ["O", 0.4412, 0.0256, 0.7974], ["O", 0.3753, 0.2195, 0.5401], ["O", 0.7747, 0.0232, 0.7367], ["O", 0.2829, 0.0348, 0.5594], ["O", 0.7462, 0.5429, 0.9543], ["O", 0.3597, 0.6254, 0.8477], ["O", 0.1352, 0.3134, 0.9635], ["O", 0.8664, 0.0583, 0.8997], ["Ta", 0.8773, 0.5374, 0.9234], ["O", 0.3771, 0.9746, 0.7265], ["O", 0.4712, 0.1576, 0.7166], ["O", 0.1163, 0.4246, 0.6251], ["O", 0.1808, 0.5876, 0.8723], ["O", 0.0562, 0.7085, 0.726], ["O", 0.045, 0.7376, 0.9619], ["O", 0.865, 0.8503, 0.8803], ["O", 0.3648, 0.4294, 0.8954], ["O", 0.9629, 0.0699, 0.5273], ["O", 0.8094, 0.3838, 0.675], ["Ta", 0.3527, 0.8364, 0.9348], ["O", 0.4499, 0.0863, 0.6159], ["O", 0.2526, 0.6405, 0.5722], ["O", 0.8403, 0.0128, 0.6565], ["O", 0.0316, 0.1887, 0.8042], ["O", 0.1897, 0.8746, 0.7423], ["O", 0.4213, 0.5382, 0.7719], ["Ta", 0.2597, 0.8974, 0.5346], ["O", 0.0116, 0.5434, 0.6669], ["O", 0.2814, 0.6848, 0.7643], ["Ta", 0.843, 0.5516, 0.7812], ["O", 0.0013, 0.737, 0.5473], ["Ta", 0.3153, 0.5822, 0.8986], ["O", 0.6474, 0.0874, 0.6392], ["Ta", 0.5959, 0.5845, 0.936], ["Ta", 0.5602, 0.1934, 0.6253], ["Ta", 0.1212, 0.9068, 0.6302], ["O", 0.0912, 0.092, 0.9715], ["Ta", 0.7699, 0.3661, 0.6198], ["O", 0.8996, 0.4296, 0.756], ["Ta", 0.2429, 0.9938, 0.7124], ["O", 0.3258, 0.914, 0.4876], ["O", 0.7056, 0.7821, 0.7564], ["O", 0.023, 0.9457, 0.9223], ["O", 0.697, 0.8723, 0.6696], ["O", 0.4951, 0.0282, 0.5293], ["Ta", 0.5036, 0.3785, 0.8866], ["O", 0.0565, 0.5144, 0.55], ["O", 0.5705, 0.408, 0.5305], ["O", 0.588, 0.9442, 0.7333], ["O", 0.6689, 0.5863, 0.509], ["O", 0.8861, 0.6013, 0.5941], ["O", 0.8044, 0.328, 0.9877]]}, "structure_after_r2scan": {"lattice_angstrom": [[13.113, 0.0, 0.0], [0.0, 13.113, 0.0], [0.0, 0.0, 34.183]], "sites_fractional": [["In", 0.9882, 0.9473, 0.484], ["In", 0.2763, 0.2488, 0.4812], ["In", 0.0138, 0.5085, 0.4772], ["In", 0.2334, 0.7172, 0.4641], ["In", 0.4726, 0.9713, 0.4677], ["In", 0.7518, 0.2364, 0.4666], ["In", 0.5609, 0.5181, 0.4843], ["In", 0.7801, 0.7612, 0.4862], ["Sb", 0.1287, 0.3639, 0.4356], ["Sb", 0.3748, 0.1242, 0.426], ["Sb", 0.1227, 0.8697, 0.4269], ["Sb", 0.3962, 0.6056, 0.4356], ["Sb", 0.6455, 0.3894, 0.4257], ["Sb", 0.8867, 0.1025, 0.4304], ["Sb", 0.6292, 0.8576, 0.4351], ["Sb", 0.8833, 0.6323, 0.4314], ["In", 0.9958, 0.2454, 0.3849], ["In", 0.2484, 0.9997, 0.3816], ["In", 0.9981, 0.7496, 0.3803], ["In", 0.2493, 0.4936, 0.3862], ["In", 0.5071, 0.258, 0.3844], ["In", 0.7451, 0.9949, 0.3848], ["In", 0.4991, 0.7463, 0.3846], ["In", 0.7646, 0.5148, 0.3803], ["Sb", 0.125, 0.125, 0.3357], ["Sb", 0.375, 0.375, 0.3357], ["Sb", 0.125, 0.625, 0.3357], ["Sb", 0.375, 0.875, 0.3357], ["Sb", 0.625, 0.125, 0.3357], ["Sb", 0.875, 0.375, 0.3357], ["Sb", 0.625, 0.625, 0.3357], ["Sb", 0.875, 0.875, 0.3357], ["In", 0.0, 0.0, 0.2877], ["In", 0.25, 0.25, 0.2877], ["In", 0.0, 0.5, 0.2877], ["In", 0.25, 0.75, 0.2877], ["In", 0.5, 0.0, 0.2877], ["In", 0.75, 0.25, 0.2877], ["In", 0.5, 0.5, 0.2877], ["In", 0.75, 0.75, 0.2877], ["Sb", 0.125, 0.375, 0.2398], ["Sb", 0.375, 0.125, 0.2398], ["Sb", 0.125, 0.875, 0.2398], ["Sb", 0.375, 0.625, 0.2398], ["Sb", 0.625, 0.375, 0.2398], ["Sb", 0.875, 0.125, 0.2398], ["Sb", 0.625, 0.875, 0.2398], ["Sb", 0.875, 0.625, 0.2398], ["In", 0.0, 0.25, 0.1918], ["In", 0.25, 0.0, 0.1918], ["In", 0.0, 0.75, 0.1918], ["In", 0.25, 0.5, 0.1918], ["In", 0.5, 0.25, 0.1918], ["In", 0.75, 0.0, 0.1918], ["In", 0.5, 0.75, 0.1918], ["In", 0.75, 0.5, 0.1918], ["Sb", 0.125, 0.125, 0.1439], ["Sb", 0.375, 0.375, 0.1439], ["Sb", 0.125, 0.625, 0.1439], ["Sb", 0.375, 0.875, 0.1439], ["Sb", 0.625, 0.125, 0.1439], ["Sb", 0.875, 0.375, 0.1439], ["Sb", 0.625, 0.625, 0.1439], ["Sb", 0.875, 0.875, 0.1439], ["In", 0.9967, 0.0053, 0.0982], ["In", 0.2478, 0.249, 0.093], ["In", 0.9993, 0.5028, 0.0974], ["In", 0.2441, 0.7546, 0.0972], ["In", 0.4969, 0.0046, 0.0932], ["In", 0.7563, 0.2387, 0.0943], ["In", 0.4967, 0.5025, 0.0985], ["In", 0.7488, 0.7508, 0.0976], ["Sb", 0.1152, 0.3807, 0.047], ["Sb", 0.3689, 0.1253, 0.0394], ["Sb", 0.1213, 0.8829, 0.0499], ["Sb", 0.3725, 0.628, 0.0517], ["Sb", 0.6091, 0.3667, 0.0528], ["Sb", 0.9037, 0.1388, 0.0461], ["Sb", 0.6449, 0.8879, 0.0481], ["Sb", 0.8611, 0.6142, 0.0499], ["In", 0.981, 0.326, 0.9831], ["In", 0.2152, 0.0183, 0.9957], ["In", 0.971, 0.7669, 0.0128], ["In", 0.2709, 0.4866, 0.0043], ["In", 0.4796, 0.2776, 0.9952], ["In", 0.8064, 0.9798, 0.0027], ["In", 0.5269, 0.7378, 0.0152], ["In", 0.7417, 0.4724, 0.0047], ["O", 0.7113, 0.6157, 0.7889], ["O", 0.7266, 0.7746, 0.8374], ["Ta", 0.7492, 0.2232, 0.9515], ["O", 0.8009, 0.233, 0.7369], ["Ta", 0.0143, 0.5158, 0.6094], ["O", 0.925, 0.4076, 0.6086], ["O", 0.4787, 0.2456, 0.8949], ["O", 0.2986, 0.5974, 0.6595], ["O", 0.7367, 0.4601, 0.5809], ["O", 0.021, 0.858, 0.607], ["O", 0.3636, 0.8371, 0.8163], ["O", 0.8855, 0.8633, 0.9717], ["O", 0.1299, 0.6107, 0.4949], ["Ta", 0.8041, 0.9699, 0.8677], ["O", 0.078, 0.3986, 0.8132], ["Ta", 0.3884, 0.251, 0.6979], ["Ta", 0.226, 0.4807, 0.6734], ["O", 0.9747, 0.1002, 0.7311], ["Ta", 0.012, 0.0979, 0.9262], ["O", 0.3695, 0.0593, 0.8632], ["Ta", 0.9224, 0.7505, 0.5896], ["O", 0.1737, 0.0864, 0.7481], ["O", 0.6493, 0.3078, 0.6293], ["Ta", 0.8772, 0.3376, 0.7169], ["O", 0.076, 0.1616, 0.885], ["Ta", 0.7927, 0.5614, 0.5457], ["Ta", 0.7379, 0.7559, 0.8922], ["O", 0.8863, 0.8654, 0.7154], ["O", 0.6459, 0.3865, 0.8585], ["O", 0.5542, 0.6518, 0.8222], ["Ta", 0.5056, 0.2905, 0.5175], ["Ta", 0.98, 0.8136, 0.9239], ["O", 0.4438, 0.8834, 0.8913], ["O", 0.0044, 0.2848, 0.7099], ["O", 0.2912, 0.2305, 0.911], ["O", 0.8589, 0.6995, 0.9186], ["O", 0.5024, 0.7585, 0.7656], ["O", 0.1702, 0.3128, 0.7514], ["Ta", 0.2422, 0.3602, 0.9303], ["Ta", 0.7474, 0.967, 0.6162], ["O", 0.439, 0.8151, 0.9745], ["O", 0.2571, 0.961, 0.6642], ["Ta", 0.6367, 0.5153, 0.8253], ["O", 0.271, 0.9377, 0.9478], ["O", 0.1329, 0.9576, 0.524], ["Ta", 0.8009, 0.3286, 0.857], ["Ta", 0.8857, 0.1565, 0.5583], ["Ta", 0.1142, 0.0963, 0.5515], ["O", 0.786, 0.4611, 0.82], ["O", 0.4182, 0.7693, 0.6273], ["O", 0.1817, 0.7765, 0.6573], ["O", 0.6862, 0.6108, 0.8803], ["O", 0.8233, 0.8552, 0.5963], ["O", 0.1027, 0.7708, 0.8111], ["O", 0.5482, 0.2068, 0.5675], ["O", 0.4198, 0.3366, 0.7434], ["O", 0.1366, 0.0356, 0.6035], ["Ta", 0.0885, 0.2797, 0.8491], ["O", 0.4111, 0.3373, 0.4801], ["Ta", 0.1261, 0.6575, 0.5496], ["O", 0.0603, 0.6625, 0.6046], ["Ta", 0.7672, 0.1274, 0.777], ["O", 0.9027, 0.7378, 0.6494], ["O", 0.2887, 0.7176, 0.9203], ["Ta", 0.5044, 0.8301, 0.5876], ["O", 0.1293, 0.5896, 0.7913], ["O", 0.7474, 0.088, 0.9645], ["Ta", 0.1696, 0.4512, 0.7772], ["O", 0.5909, 0.4395, 0.782], ["Ta", 0.2822, 0.7193, 0.6265], ["Ta", 0.1568, 0.7502, 0.7627], ["O", 0.8173, 0.709, 0.5449], ["O", 0.6391, 0.7407, 0.9315], ["O", 0.9411, 0.3029, 0.8584], ["O", 0.4075, 0.9131, 0.5621], ["O", 0.2214, 0.7616, 0.5242], ["O", 0.5775, 0.6052, 0.9872], ["O", 0.4301, 0.2979, 0.8269], ["Ta", 0.6266, 0.7614, 0.7958], ["Ta", 0.4415, 0.4103, 0.7893], ["Ta", 0.5112, 0.0465, 0.75], ["O", 0.3498, 0.3602, 0.975], ["O", 0.2481, 0.5135, 0.9418], ["O", 0.3068, 0.3677, 0.6778], ["Ta", 0.9485, 0.6714, 0.6928], ["O", 0.2372, 0.8464, 0.5926], ["Ta", 0.0679, 0.6422, 0.8463], ["Ta", 0.4407, 0.9339, 0.8384], ["O", 0.1514, 0.3681, 0.885], ["Ta", 0.3531, 0.1991, 0.8626], ["O", 0.6313, 0.1196, 0.7755], ["O", 0.7975, 0.0214, 0.8151], ["O", 0.7969, 0.0489, 0.574], ["O", 0.6155, 0.2528, 0.9631], ["O", 0.8256, 0.2367, 0.601], ["O", 0.8253, 0.4293, 0.8975], ["O", 0.9373, 0.6289, 0.8093], ["O", 0.2284, 0.2261, 0.8364], ["O", 0.8885, 0.498, 0.5165], ["O", 0.8521, 0.6262, 0.7296], ["Ta", 0.9357, 0.9939, 0.6977], ["O", 0.1639, 0.1934, 0.5182], ["O", 0.6966, 0.909, 0.8945], ["Ta", 0.4204, 0.0868, 0.559], ["O", 0.052, 0.7527, 0.8817], ["O", 0.835, 0.2361, 0.5196], ["Ta", 0.4053, 0.6781, 0.7943], ["O", 0.0642, 0.9585, 0.6793], ["O", 0.7815, 0.235, 0.8137], ["O", 0.5699, 0.8858, 0.8199], ["O", 0.955, 0.482, 0.9602], ["O", 0.1674, 0.5011, 0.7218], ["O", 0.8493, 0.8952, 0.4948], ["O", 0.0194, 0.1877, 0.5781], ["O", 0.2976, 0.1465, 0.6974], ["Ta", 0.0842, 0.1962, 0.7499], ["O", 0.5357, 0.7325, 0.5554], ["O", 0.5668, 0.4454, 0.9277], ["O", 0.7509, 0.2369, 0.8957], ["O", 0.9246, 0.202, 0.9475], ["O", 0.4647, 0.2537, 0.6522], ["O", 0.6216, 0.9107, 0.5961], ["O", 0.9776, 0.5656, 0.8795], ["Ta", 0.7335, 0.8949, 0.7171], ["O", 0.4942, 0.4824, 0.8417], ["O", 0.6025, 0.2242, 0.4883], ["O", 0.2947, 0.4367, 0.7998], ["O", 0.4617, 0.6146, 0.9151], ["O", 0.452, 0.0449, 0.7993], ["O", 0.3779, 0.2153, 0.5368], ["O", 0.7901, 0.0261, 0.7326], ["O", 0.2779, 0.0499, 0.5523], ["O", 0.7468, 0.5501, 0.9513], ["O", 0.3599, 0.6403, 0.8453], ["O", 0.1348, 0.325, 0.9605], ["O", 0.8775, 0.0584, 0.8967], ["Ta", 0.8811, 0.5407, 0.9216], ["O", 0.391, 0.9778, 0.7299], ["O", 0.4938, 0.1609, 0.7194], ["O", 0.1356, 0.4532, 0.6336], ["O", 0.1849, 0.5883, 0.8693], ["O", 0.061, 0.7144, 0.7234], ["O", 0.0473, 0.7367, 0.9606], ["O", 0.8763, 0.8514, 0.8768], ["O", 0.3655, 0.4346, 0.893], ["O", 0.9787, 0.0645, 0.5276], ["O", 0.8109, 0.3867, 0.6724], ["Ta", 0.3596, 0.8384, 0.9327], ["O", 0.4603, 0.0795, 0.6118], ["O", 0.2505, 0.642, 0.5822], ["O", 0.8605, 0.0198, 0.6532], ["O", 0.0393, 0.2012, 0.8], ["O", 0.1969, 0.8791, 0.7426], ["O", 0.4273, 0.552, 0.7709], ["Ta", 0.265, 0.8998, 0.5362], ["O", 0.9882, 0.5538, 0.6681], ["O", 0.288, 0.6954, 0.7618], ["Ta", 0.8448, 0.5607, 0.7809], ["O", 0.0129, 0.7461, 0.5427], ["Ta", 0.3196, 0.5882, 0.8958], ["O", 0.6628, 0.0882, 0.6355], ["Ta", 0.598, 0.5946, 0.9338], ["Ta", 0.5677, 0.1862, 0.6212], ["Ta", 0.1361, 0.9118, 0.6309], ["O", 0.1024, 0.0999, 0.9676], ["Ta", 0.7807, 0.3613, 0.6176], ["O", 0.8946, 0.438, 0.7546], ["Ta", 0.2566, 0.9965, 0.7156], ["O", 0.3357, 0.9001, 0.4893], ["O", 0.7119, 0.7858, 0.7514], ["O", 0.0297, 0.9481, 0.9222], ["O", 0.7112, 0.8797, 0.6651], ["O", 0.5059, 0.0425, 0.5205], ["Ta", 0.5068, 0.3811, 0.8847], ["O", 0.0742, 0.5167, 0.5578], ["O", 0.55, 0.4184, 0.5317], ["O", 0.6017, 0.9501, 0.7302], ["O", 0.6885, 0.5896, 0.5092], ["O", 0.8856, 0.5992, 0.5938], ["O", 0.8101, 0.3301, 0.9838]]}, "definitions": "The barrier for holes is the channel's valence edge less the insulator's, and that for electrons is the insulator's conduction edge less the channel's. By our own rule, the glass's valence edge passes over one filled level for every 20 anions, which in oxides usually puts it 0.2 to 0.7 eV under the highest, and with nitrogen can put it further. Its conduction edge passes over up to as many empty levels that are spread over fewer than ten atoms.", "notes_on_the_results": {"caveats": ["The channel has next to no gap in this calculation, and any that the real one has would lower the barrier for electrons."]}, "run_times": ["r²SCAN and HSE06 on the channel's crystal in our DFT code (8 atoms): 59 s on 16 vCPUs (AMD EPYC).", "melt, quench and vibrations of the glass with PET-MAD, 6 runs (98 atoms): 900 to 1,981 s each on 4 vCPUs (AMD EPYC, Intel Xeon).", "r²SCAN relaxation of the glass in our DFT code, 6 runs (98 atoms): 135 to 507 s each on 16 vCPUs (AMD EPYC, Intel Xeon).", "levels of the glass in our DFT code, once with HSE06 and twice with dielectric-dependent PBE0, 6 runs (98 atoms): 205 to 414 s each on 16 vCPUs (AMD EPYC).", "melt and quench of the insulator on the channel with PET-MAD, 10 runs (268 atoms): 643 to 1,866 s each on 16 vCPUs (AMD EPYC, Intel Xeon).", "r²SCAN relaxation of the stack in our DFT code, 10 runs (268 atoms): 347 to 1,043 s each on 16 vCPUs (AMD EPYC, Intel Xeon)."]}